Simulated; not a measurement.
{"step": "cyclo[CH(SiH3)CHCHCHCH]* → cyclo[CH(SiH2)CHCHCHCH]* + H*", "face": "TiSi(210)", "about": "Part of a network of reactions for the thermal atomic layer deposition of TiSi on itself. The slab was cut from the crystal at rev-vdW-DF2's lattice (a = 6.520, b = 3.632, c = 4.994 Å), and is 8.2 Å thick, with its lowest 56% of atoms held and Si outermost. In rev-vdW-DF2 it had the lowest surface energy of 38 endings of 9 low-index faces that aren't polar, each in its smallest cell, at chemical potentials midway between those of the film's equilibria with its two neighbouring solids. In rev-vdW-DF2's tests of this slab with Cl, CO and an adatom, a finer k-mesh than the energies' moved an energy of adsorption by up to 0.005 eV (0.3%), a wider cell (where the site was the same) by 0.006 eV (0.4%), and more held layers by 0.03 eV (1.6%), where the percentages are of those energies' mean size.", "method": "Plane-wave PAW DFT in our DFT code. rev-vdW-DF2 made the structures and vibrations, from starts that learned potentials proposed, and r²SCAN+rVV10, optB88-vdW and RPBE are single points on those structures. optB88-vdW is close kin to rev-vdW-DF2, so their agreement shows little, and RPBE has no dispersion, so it binds large fragments too weakly. A star marks what is adsorbed. Each fragment is alone in its cell on a clean face, where a film that grows is crowded and rough. Energies are electronic, with no zero-point energy unless they say so. The slab is Ti32Si32, with its lowest 36 atoms held, in a cell of 0.97 nm² by 25 Å, with a dipole correction. Its k-mesh is 2×2 shifted for structures and 3×3 shifted for energies, which are extrapolated from a Gaussian smearing of 0.2 eV. Each energy had a search for lower electronic states. rev-vdW-DF2's also tested for a magnet, and the other methods have spin only where it found one. Wavenumbers are with the slab held still, so by the reduced mass the stretch of a bond to one of its atoms is too low, by up to about half where that atom is much the lighter. Reactants and products are each at their lowest found, and apart, from runs that aren't among those timed here. For a metal complex that any cycle doses, a whole silane, H2, O2, O3 and N2O, that is only among the forms in which it lands from the gas. Free molecules and solids were relaxed in rev-vdW-DF2 too, in cells and meshes of their own, and each method has one cutoff for them and the slab. Atoms count as bonded within 1.22 times the sum of their covalent radii plus 0.1 Å, and hollows of different stacking aren't told apart.", "search": "The learned potential PET-MAD began 18 scans and 40 guesses with the bonds half made, and refined the lowest, which it also tried at 24 other places. Another learned potential climbed from 32 copies of the lowest tops. DFT tried 4 of the lowest paths, and a lower one may exist. Moves between sites and conformers are taken to be faster than the step. One calculator jumped between all these structures, which is the likely cause of any warning on its trajectory's energy.", "known_errors": ["Against 15 barriers of small molecules on Ru, Rh, Ir and NiAl, derived from measurements (three are those of functionals that match molecular beams, one of them RPBE), the mean absolute error was 0.41 eV (46% of the mean size) in rev-vdW-DF2, 0.50 (55%) in r²SCAN+rVV10, 0.35 (39%) in optB88-vdW and 0.16 (18%) in RPBE. On average rev-vdW-DF2 put the 7 from the gas 0.56 eV (77%) too low, the 5 splittings on the surface 0.29 eV (31%) too low and the 3 recombinations 0.28 eV (22%) too high. In rev-vdW-DF2, 29 differences between them of over 0.2 eV (0.87 on average) were 58% off, and 86% had the right sign. So rev-vdW-DF2 missed our pass mark (0.2 eV and 25%, with differences under 50% off and 85% right in sign). RPBE met it. Trends between faces are barely tested. No measured case had a halogen, a precursor or a large ligand, or was on Mo or a silicide.", "A random 162 steps were searched again on PET-MAD alone, about three times as hard and from another seed. In rev-vdW-DF2 its top was over 0.1 eV lower (about 14% of a typical barrier) in 24, and that much higher in 11. Only 10 of the lower ones were converged saddles that lead to the products, and those were at most 0.5 eV lower.", "As a test of the program alone, VASP made r²SCAN+rVV10 single points on the same structures for 1099 steps of smaller fragments without spin. Its barriers differed from our DFT code's by a mean 0.004 eV (0.6% of their mean size), and by at most 0.03."], "outcome": "The top is a saddle that was converged on DFT's forces, with a negative curvature along its mode. DFT relaxations from its two sides gave the structures before and after it. Those could stop at 0.05 eV/Å, so either may be a shelf and no true minimum.", "top_above_the_reactants_eV": {"rev-vdW-DF2": 0.16, "r²SCAN+rVV10": 0.22, "optB88-vdW": 0.25, "RPBE": 0.37, "range": "0.21 eV, 84% of their mean size (0.09 eV without RPBE)"}, "top_above_the_free_molecule_eV": {"rev-vdW-DF2": -1.55, "r²SCAN+rVV10": -1.55, "optB88-vdW": -1.38, "RPBE": 0.03, "range": "1.58 eV, 140% of their mean size (0.17 eV without RPBE)", "signs": "too near zero to tell"}, "reaction_energy_eV": {"rev-vdW-DF2": -0.02, "r²SCAN+rVV10": -0.05, "optB88-vdW": 0.01, "RPBE": 0.01, "range": "0.06 eV, of values near zero (0.06 eV without RPBE)", "signs": "too near zero to tell"}, "rates": {"about": "By transition-state theory, at kT/h over the highest in free energy of the top and the two sides, with no tunnelling, diffusion or count of equivalent paths. Where two fragments meet, a constant is per site, and is to be multiplied by both coverages. The adsorbate's atoms vibrate harmonically on a rigid slab, with imaginary modes and those under 50 cm⁻¹ raised to that, which understates the entropy of what is loosely bound.", "°C": [200, 300, 400], "forward": {"rev-vdW-DF2_zero_point_change_to_the_top_eV": -0.11, "rev-vdW-DF2_prefactor_over_the_top_at_300_°C_per_s": "6.4e+12", "log10_rate_constant_per_s": {"rev-vdW-DF2": [12.2, 12.3, 12.5], "r²SCAN+rVV10": [11.5, 11.8, 12.0], "optB88-vdW": [11.2, 11.6, 11.8], "RPBE": [9.9, 10.5, 10.9], "range": [2.3, 1.8, 1.6], "range_without_RPBE": [1.0, 0.7, 0.7]}}, "backward": {"rev-vdW-DF2_zero_point_change_to_the_top_eV": -0.06, "rev-vdW-DF2_prefactor_over_the_top_at_300_°C_per_s": "4.7e+12", "log10_rate_constant_per_s": {"rev-vdW-DF2": [11.3, 11.6, 11.8], "r²SCAN+rVV10": [10.3, 10.8, 11.1], "optB88-vdW": [10.7, 11.1, 11.4], "RPBE": [9.5, 10.1, 10.5], "range": [1.8, 1.5, 1.3], "range_without_RPBE": [1.0, 0.8, 0.7]}}, "from_the_gas": {"about": "Of an ideal gas that is trapped at every collision, and then either leaves or takes this step, on 15 sites a nm².", "collisions_per_site_and_s_at_10_Pa": [8200.0, 7500.0, 6900.0], "log10_chance_per_collision": {"rev-vdW-DF2": [0.0, 0.0, 0.0], "r²SCAN+rVV10": [0.0, 0.0, 0.0], "optB88-vdW": [0.0, 0.0, 0.0], "RPBE": [-5.4, -5.4, -5.4], "range": [5.4, 5.4, 5.4], "range_without_RPBE": [0.0, 0.0, 0.0]}}}, "in_rev-vdW-DF2": {"apart": {"cyclo[CH(SiH3)CHCHCHCH]*": "Si to 1 Si and 2 Ti; H to 1 Ti (×2); C to 1 Ti", "H*": "H to 1 Si and 2 Ti", "cyclo[CH(SiH2)CHCHCHCH]*": "Si to 1 Si and 2 Ti; H to 1 Ti"}, "along_the_path": {"before": {"eV_against_the_top_on_the_structures_mesh": -0.08, "parting_Si1–H3_Å": 1.66, "bonded": "Si to 1 Si and 2 Ti; H to 1 Ti (×2); C to 1 Si and 1 Ti; C to 1 Ti"}, "top": {"eV_against_the_top_on_the_structures_mesh": 0.0, "parting_Si1–H3_Å": 1.93, "bonded": "Si to 1 Si and 2 Ti; H to 1 Ti (×2); C to 1 Si and 1 Ti; C to 1 Ti (×2)"}, "after": {"eV_against_the_top_on_the_structures_mesh": -0.04, "parting_Si1–H3_Å": 2.44, "bonded": "Si to 1 Si and 2 Ti; H to 1 Si and 2 Ti; H to 1 Ti; C to 1 Si and 1 Ti; C to 1 Ti (×2)"}}, "at_the_top": {"bonds_to_the_slab_Å": {"Si1–Ti(s)": [2.6, 2.7], "Si1–Si(s)": [2.77], "H3–Ti(s)": [1.84], "H4–Ti(s)": [1.94], "C7–Si(s)": [2.16], "C7–Ti(s)": [2.64], "C9–Ti(s)": [2.25], "C11–Ti(s)": [2.57]}, "own_bonds_Å": {"Si1–H2": 1.5, "Si1–H4": 1.62, "Si1–C5": 1.93, "C5–C7": 1.54, "C7–C9": 1.47, "C9–C11": 1.44, "C5–C13": 1.5, "C11–C13": 1.38}, "bader_charge_e": -1.22, "bader_charges_e": {"Si1": 1.7, "C5": -0.59, "C7": -0.37, "C9": -0.23, "C11": -0.1, "C13": -0.07}, "work_function_eV": {"clean": 4.59, "with_it": 4.07}, "d_band_centre_of_the_bonded_atoms_when_clean_eV": 1.03, "largest_move_of_a_slab_atom_Å": 0.3, "wavenumbers_cm-1": "367i 48 101 119 154 216 250 279 329 390 508 558 580 606 672 723 735 758 773 804 886 892 926 964 1004 1029 1041 1088 1142 1193 1208 1263 1350 1371 1452 1515 2075 2837 3030 3095 3112 3126", "structure_Å": "Si1 0.00 0.00 1.51; H2 -1.17 0.26 2.42; H3 -0.49 1.68 0.70; H4 -0.04 -1.62 1.57; C5 1.61 0.42 2.49; H6 1.49 0.11 3.55; C7 2.88 -0.23 1.90; H8 3.12 -1.25 2.20; C9 3.97 0.75 2.04; H10 4.99 0.48 2.31; C11 3.36 2.02 2.32; H12 3.89 2.96 2.42; C13 1.99 1.87 2.44; H14 1.29 2.69 2.61; Ti(s) 0.42 1.12 -0.80; Ti(s) -0.09 -1.97 -0.34; Si(s) 2.14 -0.81 -0.04; Ti(s) 3.65 1.28 -0.12"}}, "run_times": ["a search for a fragment's poses with the learned potential PET-MAD (78 atoms): 750 s on 16 vCPUs (AMD EPYC).", "a search for a step's saddles with the learned potential PET-MAD (78 atoms): 651 s on 16 vCPUs (Intel Xeon).", "rev-vdW-DF2 search for a saddle and its ends in our DFT code, with the learned potential PET-MAD choosing the steps, 2 runs (78 atoms): 577 to 800 s each on 16 vCPUs (Intel Xeon).", "rev-vdW-DF2 relaxation of a slab in our DFT code (64 atoms): 52 s on 16 vCPUs (Intel Xeon).", "rev-vdW-DF2 single point on a slab in our DFT code, with a search for lower electronic states, 3 runs (64 to 78 atoms): 60 to 682 s each on 16 vCPUs (AMD EPYC, Intel Xeon).", "r²SCAN+rVV10 single point on a slab in our DFT code, with a search for lower electronic states, 2 runs (64 to 78 atoms): 225 to 346 s each on 16 vCPUs (Intel Xeon).", "optB88-vdW single point on a slab in our DFT code, with a search for lower electronic states, 2 runs (64 to 78 atoms): 69 to 72 s each on 16 vCPUs (AMD EPYC, Intel Xeon).", "RPBE single point on a slab in our DFT code, with a search for lower electronic states, 2 runs (64 to 78 atoms): 32 to 39 s each on 16 vCPUs (Intel Xeon).", "searches for saddles and their ends with a learned potential, and not DFT (78 atoms): 22 s on one shared H100.", "rev-vdW-DF2 force constants of an adsorbate by finite differences in our DFT code, 3 runs (78 atoms): 303 to 1,136 s each on 16 vCPUs (AMD EPYC, Intel Xeon)."]}